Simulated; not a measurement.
{"formula": "Rb2Ba6Sb5HO", "space_group": "I4/mcm", "property": "Mössbauer parameters", "of": {"nucleus": "121Sb"}, "method": {"name": "r²SCAN+rVV10", "program": "dft", "known_error": "In our tests its isomer shifts missed 16 measured ones by 0.5 mm/s on average, and its quadrupole couplings missed 83 measured ones of various elements, three of them Sb's, by 10% in the median."}, "notes": ["The parameters are for atoms at rest. Velocities are for the γ ray of 37.13 keV. The coupling is eQVzz, for the ground level's tabulated quadrupole moment Q of −543 mb (Stone, IAEA, INDC(NDS)-0833, 2021). A site's number counts its element's sites in the structure's order.", "The isomer shift is against InSb, from the density at the nucleus by a straight line that is fitted to the measured shifts of 16 sites. In our tests that line put InSb itself at +0.47 mm/s, and not at zero. How well it ranks similar crystals hasn't been tested.", "Spin–orbit coupling is left out, which can move the gradients at and beside Sb. In our tests it moved some heavy elements' by next to nothing, and Bi's in Bi₂Se₃ by over half.", "The remaining notes are on the crystal's structure and ground state.", "Without spin–orbit coupling, a narrow gap in r²SCAN+rVV10 of a compound of Sb, Te, Hg or Tl can be too wide as well as too narrow."], "structure": {"cell": {"a": 8.822, "c": 28.066}, "sites": [["Rb", "8h", 0.1677, 0.6677, 0], ["Ba", "8f", 0, 0, 0.0932], ["Ba", "16l", 0.1586, 0.6586, 0.194], ["Sb", "4a", 0, 0, 0.25], ["Sb", "16l", 0.116, 0.616, 0.3974], ["O", "4b", 0, 0.5, 0.25], ["H", "4c", 0, 0, 0]], "relaxed_in": "r²SCAN+rVV10", "starting_structure": "a calculated one from the Materials Project"}, "values": {"sites": {"Sb1": {"isomer_shift_mm_per_s": 1.25, "quadrupole_coupling_mm_per_s": -3.78, "Vzz_1e21_V_per_m2": 8.62, "asymmetry": 0, "Vzz_axis": "along c"}, "Sb2": {"isomer_shift_mm_per_s": 0.57, "quadrupole_coupling_mm_per_s": -19.94, "Vzz_1e21_V_per_m2": 45.5, "asymmetry": 0.1, "Vzz_axis": "towards a neighbouring Sb"}}, "mean_isomer_shift_mm_per_s": 0.71}, "ground_state": {"method": "r²SCAN+rVV10", "program": "dft", "energy_above_hull_meV_per_atom": 16, "magnetic_order": "none"}, "notes_on_the_results": {"notes": ["By Löwdin's projections, Sb1's valence shell holds 1.54 s and 4.02 p electrons, of which the p orbital along the axis of Vzz holds 1.33 electrons, and the two across it 1.35 each on average; Sb2's valence shell holds 1.59 s and 3.91 p electrons, of which the p orbital along the axis of Vzz holds 0.95 electrons, and the two across it 1.48 each on average. These counts move charge from anions to cations, so they compare only between sites with like neighbours, and to about 0.03 electron. In our tests such counts followed large changes of a gradient, but not always those of about 10%. In a few test crystals an s electron was worth about −19 mm/s of shift, and a p electron +1."]}, "run_times": {"this_property": ["r²SCAN+rVV10 single point with electric field gradients (30 atoms, 36 k-points): 20 s on 16 vCPUs (AMD EPYC).", "r²SCAN+rVV10 single point (30 atoms, 36 k-points): 36 s on 16 vCPUs (AMD EPYC).", "Together these used 15 vCPU-minutes."]}}